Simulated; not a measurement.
{"fragment": "SiH3OC(CH3)(CHC(CH3)(O))", "formula": "SiC5H10O2", "face": "Co(0001)", "about": "Part of a network of reactions for the thermal atomic layer deposition of Co on itself. The slab was cut from the crystal at rev-vdW-DF2's lattice (a = 2.478, c = 4.003 Å), and is 6.0 Å thick, with its lowest 50% of atoms held. It's a magnet in rev-vdW-DF2, with up to 1.7 μB on an atom, and the learned potentials that proposed its structures take no spin. In rev-vdW-DF2's tests of this slab with Cl, CO and an adatom, a finer k-mesh than the energies' moved an energy of adsorption by up to 0.02 eV (1.2%), a wider cell (where the site was the same) by 0.01 eV (0.7%), and more held layers by 0.02 eV (0.9%), where the percentages are of those energies' mean size. r²SCAN+rVV10 makes the clean slab a stronger magnet than rev-vdW-DF2 does (1.80 μB an atom against 1.67), and can stand apart on it: counted from CH₄ and H₂, it puts a C atom 0.67 eV higher, against at most 0.13 on the pure metals without spin.", "method": "Plane-wave PAW DFT. rev-vdW-DF2 made the structures and vibrations, from starts that learned potentials proposed, and r²SCAN+rVV10, optB88-vdW and RPBE are single points on those structures. optB88-vdW is close kin to rev-vdW-DF2, so their agreement shows little, and RPBE has no dispersion, so it binds large fragments too weakly. A star marks what is adsorbed. Each fragment is alone in its cell on a clean face, where a film that grows is crowded and rough. Energies are electronic, with no zero-point energy unless they say so. The slab is Co64, with its lowest 32 atoms held, in a cell of 0.85 nm² by 27.5 Å, with a dipole correction. Its k-mesh is 2×2 shifted for structures and 3×3 shifted for energies, which are extrapolated from a Gaussian smearing of 0.2 eV. Each energy had a search for lower electronic states. rev-vdW-DF2's also tested for a magnet, and the other methods have spin only where it found one. Free molecules and solids were relaxed in rev-vdW-DF2 too, in cells and meshes of their own, and each method has one cutoff for them and the slab. Atoms count as bonded within 1.22 times the sum of their covalent radii plus 0.1 Å, and hollows of different stacking aren't told apart. Wavenumbers are with the slab held still, so by the reduced mass the stretch of a bond to one of its atoms is too low, by up to about half where that atom is much the lighter.", "search": "The learned potential PET-MAD relaxed 112 starts, which were made by bringing the free molecule down onto the face, so a form that lies behind a barrier isn't among them. It then tried 96 changes to the lowest. Another learned potential relaxed 144 more starts. DFT relaxed 5 of the proposed structures.", "known_errors": ["Against 9 binding energies of H, O and small molecules on Ru, Rh and Ir, derived from measurements, the mean absolute error was 0.33 eV (29% of the mean size) in rev-vdW-DF2, 0.49 (43%) in r²SCAN+rVV10, 0.33 (29%) in optB88-vdW and 0.29 (25%) in RPBE. In rev-vdW-DF2, all of them were too strong. RPBE's error is mostly that of NH₃ and two alkanes, which it binds too weakly or not at all. In rev-vdW-DF2, 7 differences between them of over 0.2 eV (0.61 on average) were 25% off, and 100% had the right sign. So rev-vdW-DF2 missed our pass mark (0.2 eV and 25%, with differences under 50% off and 85% right in sign). Trends between faces are barely tested. No measured case had a halogen, a precursor or a large ligand, or was on Mo or a compound.", "A random 75 early fragments were searched again, about three times as hard and from another seed. In rev-vdW-DF2 that found a state over 0.1 eV lower (3% of a mean formation energy) in 6 of them, by at most 0.8 eV. The larger ones among them had had about 50 to 65 starts on PET-MAD, where later ones have 112."], "first_starts_that_became_something_else_on_PET-MAD": {"SiHOC(CH3)(CHC(CH3)(O))* + 2 H*": 60, "SiOC(CH3)(CHC(CH3)(O))* + 3 H*": 29, "SiHOC(CH3)(CHC(CH2)(O))* + 3 H*": 7, "SiH2OC(CH3)(CHC(CH3)(O))* + H*": 2, "others": 2}, "adsorption_energy_eV": {"reaction": "SiH3OC(CH3)(CHC(CH3)(O))(g) → SiH3OC(CH3)(CHC(CH3)(O))*", "rev-vdW-DF2": -0.89, "r²SCAN+rVV10": -1.18, "optB88-vdW": -1.04, "RPBE": 0.5, "range": "1.68 eV, 186% of their mean size (0.29 eV without RPBE)", "signs": "differ, but only by RPBE's"}, "formation_energy_eV": {"reaction": "5 CH4(g) + 2 H2O(g) + SiH4(g) → SiH3OC(CH3)(CHC(CH3)(O))* + 9 H2(g)", "rev-vdW-DF2": 4.25, "r²SCAN+rVV10": 4.65, "optB88-vdW": 3.96, "RPBE": 6.71, "range": "2.75 eV, 56% of their mean size (0.69 eV without RPBE)", "signs": "agree"}, "desorption": {"about": "Whole, by detailed balance with an ideal gas, assuming that every collision sticks with no barrier, on 15 sites a nm². It may react sooner. The adsorbate's atoms vibrate harmonically on a rigid slab, with imaginary modes and those under 50 cm⁻¹ raised to that, which understates the entropy of what is loosely bound.", "°C": [200, 300, 400], "rev-vdW-DF2_zero_point_change_on_adsorbing_eV": -0.05, "free_energy_of_adsorption_at_10_Pa_eV": {"rev-vdW-DF2": [0.38, 0.65, 0.91], "r²SCAN+rVV10": [0.1, 0.36, 0.62], "optB88-vdW": [0.24, 0.5, 0.76]}, "log10_rate_constant_per_s": {"rev-vdW-DF2": [7.9, 9.5, 10.6], "r²SCAN+rVV10": [4.9, 7.0, 8.4], "optB88-vdW": [6.4, 8.2, 9.5], "range": [3.0, 2.5, 2.2]}, "unbound_at_this_structure_or_too_weakly_bound_for_a_rate_in": ["RPBE"]}, "in_rev-vdW-DF2": {"bonded": "O to 2 Co", "bonds_to_the_slab_Å": {"O6–Co(s)": [2.11, 2.13]}, "own_bonds_Å": {"C1–C5": 1.49, "C5–O6": 1.29, "C5–C7": 1.43, "C7–C9": 1.38, "C9–C10": 1.48, "C9–O14": 1.35, "O14–Si15": 1.69, "Si15–H16": 1.49, "Si15–H17": 1.48, "Si15–H18": 1.49}, "bader_charge_e": -0.18, "bader_charges_e": {"C1": -0.01, "C5": 0.73, "O6": -1.15, "C7": -0.04, "C9": 0.58, "C10": 0.01, "O14": -1.36, "Si15": 2.77}, "work_function_eV": {"clean": 5.21, "with_it": 3.72}, "d_band_centre_of_the_bonded_atoms_when_clean_eV": -1.39, "moment_of_the_cell_μB": {"clean": 106.89, "with_it": 106.63}, "largest_move_of_a_slab_atom_Å": 0.09, "wavenumbers_cm-1": "35 36 53 60 91 105 117 123 134 137 147 159 204 242 352 401 454 490 527 590 674 697 718 778 856 892 898 927 961 975 990 994 1019 1167 1286 1324 1330 1349 1365 1388 1404 1412 1429 1547 2138 2153 2204 2805 2808 2969 2973 3038 3047 3058", "poses_and_their_eV_above_it_on_the_structures_mesh": [["O to 2 Co", 0.0], ["O to 1 Co", 0.09]], "structure_Å": "C1 0.00 0.00 3.23; H2 0.36 1.04 3.24; H3 -0.40 -0.27 4.22; H4 -0.82 -0.04 2.48; C5 1.10 -0.91 2.80; O6 1.80 -0.55 1.78; C7 1.28 -2.17 3.43; H8 0.39 -2.57 3.94; C9 2.44 -2.90 3.51; C10 3.81 -2.39 3.25; H11 3.83 -1.31 3.07; H12 4.45 -2.64 4.11; H13 4.26 -2.89 2.36; O14 2.44 -4.17 3.96; Si15 1.13 -5.24 4.01; H16 0.31 -5.09 2.78; H17 1.77 -6.58 4.12; H18 0.33 -4.94 5.23; Co(s) 2.64 -1.52 0.07; Co(s) 1.40 0.65 0.09"}, "doubts": ["Some of these results are doubtful; see the notes after them."], "notes_on_the_results": {"doubts": ["In DFT 2 of its 5 starts didn't stay whole, and the lowest of those became SiH2OC(CH3)(CHC(CH3)(O))* + H*, so this minimum may be a high and short-lived one, whose energy is no guide to how strongly the face binds it."]}, "run_times": ["a search for a fragment's poses with the learned potential PET-MAD (82 atoms): 1,326 s on 16 vCPUs (AMD EPYC).", "relaxations with a learned potential, and not DFT (82 atoms): 62 s on one shared H100.", "rev-vdW-DF2 relaxation of a slab, 6 runs (64 to 82 atoms): 82 to 1,950 s each on 16 vCPUs (AMD EPYC, Intel Xeon).", "rev-vdW-DF2 single point on a slab, with a search for lower electronic states, 4 runs (64 to 82 atoms): 202 to 874 s each on 16 vCPUs (AMD EPYC, Intel Xeon).", "r²SCAN+rVV10 single point on a slab, with a search for lower electronic states, 2 runs (64 to 82 atoms): 370 to 498 s each on 16 vCPUs (Intel Xeon).", "optB88-vdW single point on a slab, with a search for lower electronic states, 2 runs (64 to 82 atoms): 180 to 237 s each on 16 vCPUs (AMD EPYC).", "RPBE single point on a slab, with a search for lower electronic states, 2 runs (64 to 82 atoms): 527 s each on 16 vCPUs (Intel Xeon).", "rev-vdW-DF2 force constants of an adsorbate by finite differences in the DFT code, 3 runs (82 atoms): 1,000 to 1,657 s each on 16 vCPUs (AMD EPYC, Intel Xeon)."]}